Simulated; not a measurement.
{"formula": "GaV3O8", "space_group": "Cm", "property": "spontaneous polarisation and its reversal", "method": {"name": "r²SCAN+U (U = 1 eV on V), with a search for a non-polar structure from which the Berry phase could be followed, at 0 K", "program": "The DFT code, with our own scripts for that search", "known_error": "The error of these figures isn't known, since our tests against measurement counted no such run."}, "notes": ["References were sought only in the crystal's primitive cell. An antipolar order that needs a larger cell wasn't tried, and could lie far lower, even below the crystal.", "The remaining notes are on the crystal's structure and ground state.", "r²SCAN+U can choose the wrong magnetic order, or give one to a crystal that really has none.", "A U can give moments to a compound with one d electron that really has none, as it does the metal SrVO₃, and VO₂, whose ions really pair."], "caution": "Some of these results are doubtful; see the notes after them.", "structure": {"cell": {"a": 11.843, "b": 3.723, "c": 6.477, "beta": 106.95}, "sites": [["Ga", "2a", 0, 0, 0], ["V", "2a", 0.0914, 0, 0.5696], ["V", "2a", 0.3017, 0, 0.0346], ["V", "2a", 0.3971, 0, 0.6141], ["O", "2a", 0.0618, 0, 0.3034], ["O", "2a", 0.1511, 0, 0.9446], ["O", "2a", 0.2566, 0, 0.6487], ["O", "2a", 0.3377, 0, 0.3016], ["O", "2a", 0.4578, 0, 0.9492], ["O", "2a", 0.5629, 0, 0.6119], ["O", "2a", 0.8309, 0, 1.0017], ["O", "2a", 0.9412, 0, 0.6532]], "relaxed_in": "r²SCAN+U (U = 1 eV on V)", "starting_structure": "a calculated one from the Alexandria database"}, "values": {"spontaneous_polarisation_μC_per_cm2": null, "switching_barrier_upper_bound_meV_per_atom": null, "polar_well_depth_upper_bound_meV_per_atom": null, "ideal_switching_field_upper_bound_MV_per_cm": null}, "ground_state": {"method": "r²SCAN+U", "program": "dft", "energy_above_hull_meV_per_atom": 32, "magnetic_order": "ferromagnetic", "kind_of_order_is_decided_in_this_method": false}, "notes_on_the_results": {"notes": ["No polarisation or barrier is given. The reference is a non-polar structure halfway to the reversed crystal, but it came out with no gap, or one under 0.15 eV, which in a magnet may be a failing of the calculation. Each atom is taken straight to a nearby place of its kind in the reversed copy, so routes on which a group turns far, and most on which layers slide, aren't tried.", "Relaxed with its symmetry held, the reference has space group P2/m, and came out 142 meV per atom above the crystal.", "With its own axes and origin, it has a = 3.658 Å, b = 6.201 Å, c = 6.054 Å and beta = 105.96°, with Ga at 1a (0, 0, 0), V at 1c (0, 0, 0.5), V at 2n (0.1825, 0.5, 0.7944), O at 1f (0, 0.5, 0.5), O at 1g (0.5, 0, 0.5), O at 2n (0.3241, 0.5, 0.1422) and O at 4o (0.1118, 0.1946, 0.7867).", "This reference did relax, but we give no depth for the polar well where a calculation on its route failed or is in doubt.", "With a U this crystal's electrons have several states, which weren't searched again in the reference. That could therefore lie lower, so its energy, the well's depth and the field aren't given as values. Where a reference slides back into the crystal, it is relaxed again from a symmetric filling of the orbitals, which can leave it tens of meV per atom too high.", "The remaining notes are on the crystal's structure and ground state.", "Another structure of this formula, one from Alexandria in space group Cm too, with much the same sites, lies 5 meV per atom below the crystal.", "The magnetic order is undecided, since the lowest states are too close to rank with confidence."]}, "run_times": {"this_property": ["r²SCAN+U relaxation, 2 runs (12 atoms, spin-polarised): 54 s (288 k-points, 4 steps) and 74 s (160 k-points, 12 steps) on 16 vCPUs (AMD EPYC).", "r²SCAN+U single point (12 atoms, 728 k-points, spin-polarised): 82 s on 16 vCPUs (AMD EPYC).", "Together these used 56 vCPU-minutes."]}}